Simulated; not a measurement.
{"formula": "Na4Bi3MnSe8", "space_group": "R-3m", "property": "orbital make-up of the electronic states", "method": {"name": "r²SCAN+rVV10, with Löwdin's projections of the states", "program": "our DFT code", "known_error": "In our tests on 61 crystals, our DFT code and VASP agreed within 0.05 eV on a centre and 1 point on a share nine times in ten, but another choice of orbitals often changes a share by 10 to 60% of itself, and typically moves a centre by 0.1 eV, or by 0.3 for an early metal's d and 0.7 for a metal's p."}, "notes": ["Our DFT code projects the states on free atoms' orbitals, made orthogonal by Löwdin's method, and our own script averages over energy, so counts and shares are approximate.", "A shell's centre is the mean energy of the middle 80% of its filled states, over all its element's atoms, and its marks are the means around their 10% and 90% points. Its count includes its share of the bonds, so a formally empty shell has one too.", "Energies are from the Fermi level, and states are counted down to −12 eV, or −17 for Bi 6s, Bi 6p and Se 4p. A shell may have gaps between its marks, so its centre is a mean and needn't be a level. Weight in a distant band can pull a mark far out, and the centre too.", "Densities of states are of both spins, and are converged to about 5%, except beside narrow peaks and in dips. Those at the Fermi level are averaged over about 0.1 eV, so beside a steep edge they take in its tail.", "The rest of the states lies in shells that aren't named, such as most elements' outer s, or in no orbital, as between the atoms. Most metals' empty p shells aren't projected on, so their neighbours' counts and shares take in part of that weight.", "These states are calculated without spin–orbit coupling, which would split Bi 6p and Se 4p.", "The remaining notes are on the crystal's structure and ground state.", "Without a U, r²SCAN+rVV10 can turn an insulating sulfide or selenide with moments into a metal, as r²SCAN did GaV₄S₈ in our tests, though most such metals had no gap in HSE06 either.", "r²SCAN+rVV10 can give a metal moments that are too large, or that the real one lacks, and can choose the wrong order."], "caution": "The crystal's structure or ground state is in some doubt; see the notes after the results.", "values": {"filled_shells": {"Bi 6s": {"electrons_per_atom": 2.0, "centre_eV": -10.07, "lower_mark_eV": -13.5, "upper_mark_eV": -3.0}, "Bi 6p": {"electrons_per_atom": 2.3, "centre_eV": null, "lower_mark_eV": null, "upper_mark_eV": -2.1}, "Mn 3d": {"electrons_per_atom": 5.3, "centre_eV": -3.22, "lower_mark_eV": -4.0, "upper_mark_eV": -1.5}, "Se 4p": {"electrons_per_atom": 4.8, "centre_eV": -2.17, "lower_mark_eV": -4.2, "upper_mark_eV": -0.7}}, "states_at_the_fermi_level_per_eV_per_atom": 0.23, "mean_states_per_eV_per_atom_in_ranges_from_the_fermi_level": {"−1.5 to 0 eV": 0.63, "−0.3 to 0 eV": 0.3, "0 to 0.3 eV": 0.2, "0 to 1.5 eV": 0.041}, "shares_at_the_fermi_level_percent": {"Se 4p": 76, "Mn 3d": 19, "Bi 6s": 2, "Bi 6p": 1, "the rest": 3}, "states_at_the_fermi_level_per_eV_per_atom_of_its_element": {"Bi 6s": 0.019, "Bi 6p": 0.012, "Mn 3d": 0.71, "Se 4p": 0.35}}, "structure": {"cell": {"a": 8.191, "c": 20.843}, "sites": [["Na", "3a", 0, 0, 0], ["Na", "9e", 0.5, 0, 0], ["Bi", "9d", 0.5, 0, 0.5], ["Mn", "3b", 0, 0, 0.5], ["Se", "6c", 0, 0, 0.249], ["Se", "18h", 0.1542, 0.8458, 0.5759]], "relaxed_in": "r²SCAN+rVV10", "starting_structure": "a calculated one from the Alexandria database"}, "ground_state": {"method": "r²SCAN+rVV10", "program": "our DFT code", "energy_above_hull_meV_per_atom": 34, "magnetic_order": "ferromagnetic"}, "notes_on_the_results": {"notes": ["Part of Bi 6p lies far down, among the s bands, which pull its lower mark down to −11.2 eV, and can pull its centre too, which comes out at −4.10 eV, so neither is given as a value.", "Within 1.5 eV of the Fermi level the density of states, per eV and atom and averaged over about 0.1 eV, is highest (1.01) at −0.95 eV. Unaveraged, it is under 0.002, as in a gap or a very light band, from about +0.26 to +1.66 eV.", "The remaining notes are on the crystal's structure and ground state.", "The Mn ions lie on a symmetry axis and, by a rough count from the net moment, may have their d level partly filled. Uniform strains that split it led to no clearly lower state, but no run started from a Jahn–Teller distortion that alternates from ion to ion. So r²SCAN+rVV10 could have missed a gap that needs such a distortion, or an order of the orbitals or charges.", "The ground state's Fermi level lies about 0.3 eV below a gap of about 1.4 eV, with 1 hole between them for every 16 atoms."]}, "run_times": {"this_property": ["Our DFT code, r²SCAN+rVV10 single point with density of states (16 atoms, 6×6×6 k-mesh, 10×10×10 k-mesh for the density of states, spin-polarised): 2.5 min on 16 vCPUs (Intel Xeon)."]}}